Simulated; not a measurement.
{"formula": "Ca2Au3Zn4Ge", "space_group": "P-4m2", "property": "electric field gradients and quadrupole couplings", "method": {"name": "r²SCAN", "program": "dft", "known_error": "These runs use's own PAW data, which differ from the ground state's."}, "notes": ["The gradients are for atoms at rest. Vzz is the tensor's principal value of largest size. A coupling is the size of eQVzz/h, for the isotope's tabulated quadrupole moment Q (Stone, IAEA, INDC(NDS)-0833, 2021). A site's number counts its element's sites in the structure's order.", "Spin–orbit coupling is left out, which can move the gradients at and beside Au. In our tests it moved some heavy elements' by next to nothing, and Bi's in Bi₂Se₃ by over half."], "caution": "Some of these results are doubtful; see the notes after them.", "values": {"sites": {"Ca": {"Vzz_1e21_V_per_m2": 1.41, "asymmetry": 0.45, "isotope": "43Ca", "quadrupole_coupling_size_MHz": 1.39, "highest_NQR_line_MHz": 0.292}, "Au1": {"Vzz_1e21_V_per_m2": -3.02, "asymmetry": 0.0, "Vzz_axis": "along c", "isotope": "197Au", "quadrupole_coupling_size_MHz": 40.0, "highest_NQR_line_MHz": 20.0}, "Au2": {"Vzz_1e21_V_per_m2": -14.5, "asymmetry": 0.1, "Vzz_axis": "along c (towards a neighbouring Zn)", "isotope": "197Au", "quadrupole_coupling_size_MHz": 192, "highest_NQR_line_MHz": 96.3}, "Zn1": {"Vzz_1e21_V_per_m2": -0.16, "asymmetry": 0.0, "isotope": "67Zn", "quadrupole_coupling_size_MHz": 0.463, "highest_NQR_line_MHz": 0.139}, "Zn2": {"Vzz_1e21_V_per_m2": null}, "Zn3": {"Vzz_1e21_V_per_m2": -2.96, "asymmetry": 0.49, "isotope": "67Zn", "quadrupole_coupling_size_MHz": 8.74, "highest_NQR_line_MHz": 2.51}, "Ge": {"Vzz_1e21_V_per_m2": -9.38, "asymmetry": 0.0, "isotope": "73Ge", "quadrupole_coupling_size_MHz": 44.4, "highest_NQR_line_MHz": 7.41}}}, "structure": {"cell": {"a": 4.217, "c": 11.076}, "sites": [["Ca", "2g", 0, 0.5, 0.2448], ["Au", "1a", 0, 0, 0], ["Au", "2g", 0, 0.5, 0.638], ["Zn", "1c", 0.5, 0.5, 0.5], ["Zn", "1d", 0, 0, 0.5], ["Zn", "2g", 0, 0.5, 0.8646], ["Ge", "1b", 0.5, 0.5, 0]], "relaxed_in": "r²SCAN", "starting_structure": "a calculated one from the Alexandria database"}, "ground_state": {"method": "r²SCAN", "program": "dft", "energy_above_hull_meV_per_atom": 67, "magnetic_order": "none"}, "notes_on_the_results": {"notes": ["In 10²¹ V/m², Vzz comes out as +0.16 (asymmetry 0.00) at Zn2. That isn't given as a value, since it changes much with the k-points.", "By Löwdin's projections in the DFT code, Au1's d orbitals hold 9.71 electrons, and dxy + dx²−y² − (dxz + dyz)/2 − dz² is −0.01, with z along the axis of Vzz; Au2's d orbitals hold 9.75 electrons, and dxy + dx²−y² − (dxz + dyz)/2 − dz² is +0.01, with z along the axis of Vzz. These counts move charge from anions to cations, so they compare only between sites with like neighbours, and to about 0.03 electron. A positive imbalance makes Vzz more positive, but uneven p orbitals, which aren't counted, often outweigh it.", "The gradient at Au1 and Au2 is less sure than the known error says. Those of linear gold(I) were 11 to 38% too small, and those of square-planar gold(III) up to 1.9 mm/s off, most of all where the measured one is near zero.", "At Ca, Zn1, Zn3 and Ge, a coarser mesh of k-points may change the gradient by up to a quarter, or by 0.04 × 10²¹ V/m² where it is small."]}, "run_times": {"this_property": ["r²SCAN single point with electric field gradients (10 atoms, 1,960 k-points): 2.1 min on 4 vCPUs (Intel Xeon).", "r²SCAN single point with electric field gradients on a coarser k-mesh as a check (10 atoms, 968 k-points): 79 s on 4 vCPUs (Intel Xeon).", "r²SCAN single point (10 atoms, 432 k-points): 41 s on 4 vCPUs (AMD EPYC).", "Together these used 16 vCPU-minutes."]}}